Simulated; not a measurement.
{"fragment": "Sc(cyclo[C(CH2)CHCHCHCH])(MeCp)2", "formula": "ScC18H20", "abbreviations": {"MeCp": "methylcyclopentadienyl, C6H7"}, "face": "Al₃Sc(111)", "about": "Part of a network of reactions for the thermal atomic layer deposition of Al3Sc on itself. The slab was cut from the crystal at rev-vdW-DF2's lattice (a = 4.094 Å), and is 7.3 Å thick, with its lowest 50% of atoms held and Al and Sc outermost. In rev-vdW-DF2 it had the lowest surface energy of 9 endings of 5 low-index faces that aren't polar, each in its smallest cell, at chemical potentials midway between those of the film's equilibria with its two neighbouring solids. In rev-vdW-DF2's tests of this slab with Cl, CO and an adatom, a finer k-mesh than the energies' moved an energy of adsorption by up to 0.03 eV (2.3%), a wider cell (where the site was the same) by 0.04 eV (2.8%), and more held layers by 0.11 eV (7.6%), where the percentages are of those energies' mean size.", "method": "Plane-wave PAW DFT. rev-vdW-DF2 made the structures and vibrations, from starts that learned potentials proposed, and r²SCAN+rVV10, optB88-vdW and RPBE are single points on those structures. optB88-vdW is close kin to rev-vdW-DF2, so their agreement shows little, and RPBE has no dispersion, so it binds large fragments too weakly. A star marks what is adsorbed. Each fragment is alone in its cell on a clean face, where a film that grows is crowded and rough. Energies are electronic, with no zero-point energy unless they say so. The slab is Al84Sc28, with its lowest 56 atoms held, in a cell of 2.03 nm² by 27.5 Å, with a dipole correction. Its k-mesh is 2×2 shifted for structures and 2×2 shifted for energies, which are extrapolated from a Gaussian smearing of 0.2 eV. Each energy had a search for lower electronic states. rev-vdW-DF2's also tested for a magnet, and the other methods have spin only where it found one. Free molecules and solids were relaxed in rev-vdW-DF2 too, in cells and meshes of their own, and each method has one cutoff for them and the slab. Atoms count as bonded within 1.22 times the sum of their covalent radii plus 0.1 Å, and hollows of different stacking aren't told apart. Wavenumbers are with the slab held still, so by the reduced mass the stretch of a bond to one of its atoms is too low, by up to about half where that atom is much the lighter.", "search": "The learned potential PET-MAD relaxed 112 starts, which were made by docking it at random sites. It then tried 96 changes to the lowest. Another learned potential relaxed 144 more starts. DFT relaxed 5 of the proposed structures. Its state came from none of those searches' starts, but from a second search or a saddle's descent.", "known_errors": ["Against 9 binding energies of H, O and small molecules on Ru, Rh and Ir, derived from measurements, the mean absolute error was 0.33 eV (29% of the mean size) in rev-vdW-DF2, 0.49 (43%) in r²SCAN+rVV10, 0.33 (29%) in optB88-vdW and 0.29 (25%) in RPBE. In rev-vdW-DF2, all of them were too strong. RPBE's error is mostly that of NH₃ and two alkanes, which it binds too weakly or not at all. In rev-vdW-DF2, 7 differences between them of over 0.2 eV (0.61 on average) were 25% off, and 100% had the right sign. So rev-vdW-DF2 missed our pass mark (0.2 eV and 25%, with differences under 50% off and 85% right in sign). Trends between faces are barely tested. No measured case had a halogen, a precursor or a large ligand, or was on Mo or a compound.", "In all 26 whole reactions that were checked against tabulated enthalpies (of metal halides, carbonyls and RuO₄), all four methods put the way from the gaseous precursor to the film too far uphill, by a mean 1.6 to 1.9 eV a molecule (47% to 57% of the mean size). Their spread doesn't show this error, and how it's shared among the steps is unknown.", "A random 75 early fragments were searched again, about three times as hard and from another seed. In rev-vdW-DF2 that found a state over 0.1 eV lower (3% of a mean formation energy) in 6 of them, by at most 0.8 eV. The larger ones among them had had about 50 to 65 starts on PET-MAD, where later ones have 112."], "first_starts_that_became_something_else_on_PET-MAD": {"Sc([CH3][C]1[CH][CH][CH]([CH2][C]2[CH][CH][CH][CH]2)[CH]1)(MeCp)*": 3, "Sc(cyclo[C(CH2)CHCHCHCH])(MeCp)* + (MeCp)*": 2, "Sc(cyclo[C(CH2)CHCHCHCH])(cyclo[C(CH3)CHCCHCH])(MeCp)* + H*": 2, "Sc([CH3][C]1[CH][CH][CH]([C]23[CH][CH][CH]([CH]2)[CH2]3)[CH]1)(MeCp)*": 1}, "formation_energy_eV": {"reaction": "Sc(solid) + 18 CH4(g) → Sc(cyclo[C(CH2)CHCHCHCH])(MeCp)2* + 26 H2(g)", "rev-vdW-DF2": 14.65, "r²SCAN+rVV10": 16.97, "optB88-vdW": 14.43, "RPBE": 20.07, "range": "5.64 eV, 34% of their mean size (2.54 eV without RPBE)", "signs": "agree"}, "in_rev-vdW-DF2": {"bonded": "Sc to 3 Al and 1 Sc; C to 1 Al; C to 1 Sc (×10); H to 1 Sc", "bonds_to_the_slab_Å": {"Sc1–Al(s)": [2.8, 2.8, 3.08], "Sc1–Sc(s)": [3.56], "C2–Al(s)": [2.1], "C5–Sc(s)": [2.56], "C6–Sc(s)": [2.52], "C8–Sc(s)": [2.54], "C10–Sc(s)": [2.52], "C12–Sc(s)": [2.52], "H22–Sc(s)": [2.26], "C31–Sc(s)": [2.57], "C32–Sc(s)": [2.53], "C34–Sc(s)": [2.55], "C36–Sc(s)": [2.55], "C38–Sc(s)": [2.55]}, "own_bonds_Å": {"C2–C5": 1.47, "C5–C6": 1.44, "C6–C8": 1.42, "Sc1–C10": 2.78, "C8–C10": 1.42, "Sc1–H11": 2.23, "C5–C12": 1.42, "C10–C12": 1.43, "Sc1–C18": 2.52, "C14–C18": 1.5, "Sc1–C19": 2.49, "C18–C19": 1.42, "Sc1–C21": 2.48, "C19–C21": 1.43, "Sc1–C23": 2.51, "C21–C23": 1.42, "Sc1–C25": 2.5, "C18–C25": 1.43, "C23–C25": 1.41, "C27–C31": 1.5, "C31–C32": 1.43, "Sc1–H33": 2.25, "C32–C34": 1.43, "C34–C36": 1.42, "C31–C38": 1.41, "C36–C38": 1.43}, "bader_charge_e": -1.22, "bader_charges_e": {"Sc1": 1.41, "C2": -0.54, "C5": -0.1, "C6": -0.18, "C8": -0.14, "C10": -0.24, "C12": -0.18, "C14": 0.04, "C18": -0.12, "C19": -0.15, "C21": -0.23, "C23": -0.14, "C25": -0.17, "C27": 0.03, "C31": -0.1, "C32": -0.23, "C34": -0.15, "C36": -0.18, "C38": -0.15}, "work_function_eV": {"clean": 4.43, "with_it": 3.69}, "d_band_centre_of_the_bonded_atoms_when_clean_eV": 1.96, "largest_move_of_a_slab_atom_Å": 0.72, "poses_and_their_eV_above_it_on_the_structures_mesh": [["Sc to 3 Al and 1 Sc; C to 1 Al; C to 1 Sc (×10); H to 1 Sc", 0.0], ["C to 1 Al; C to 1 Sc (×5)", 0.13], ["C to 1 Al; C to 1 Sc (×5)", 0.15], ["C to 1 Al; C to 1 Sc (×5)", 0.27]], "structure_Å": "Sc1 0.00 0.00 2.07; C2 -2.50 -5.86 2.10; H3 -3.45 -6.22 2.51; H4 -1.68 -6.51 2.44; C5 -2.25 -4.44 2.40; C6 -3.23 -3.41 2.51; H7 -4.31 -3.56 2.55; C8 -2.57 -2.18 2.77; H9 -3.07 -1.23 2.98; C10 -1.17 -2.42 2.76; H11 -0.43 -1.81 3.29; C12 -0.97 -3.82 2.52; H13 -0.02 -4.35 2.60; C14 -1.27 -0.33 5.44; H15 -0.46 -1.02 5.71; H16 -2.15 -0.92 5.17; H17 -1.53 0.24 6.35; C18 -0.86 0.62 4.36; C19 -1.69 1.25 3.40; H20 -2.75 1.06 3.24; C21 -0.92 2.21 2.69; H22 -1.37 3.03 2.09; C23 0.40 2.19 3.21; H24 1.21 2.84 2.90; C25 0.44 1.20 4.22; H26 1.30 0.96 4.84; C27 4.00 1.15 3.38; H28 3.23 1.82 2.96; H29 3.95 1.22 4.48; H30 4.98 1.54 3.07; C31 3.82 -0.27 2.94; C32 2.61 -1.03 2.91; H33 1.69 -0.69 3.39; C34 2.93 -2.39 2.66; H35 2.23 -3.23 2.67; C36 4.33 -2.48 2.49; H37 4.90 -3.40 2.39; C38 4.87 -1.17 2.66; H39 5.93 -0.92 2.67; Sc(s) -0.89 2.68 -0.10; Al(s) -1.62 -0.05 -0.21; Al(s) 1.41 0.95 -0.15; Al(s) 0.76 -2.00 -0.15; Al(s) -2.63 -5.82 0.01; Sc(s) -1.96 -2.86 0.41; Sc(s) 3.47 -1.10 0.53"}, "notes_on_the_results": {"doubts": ["It is 0.13 eV higher in rev-vdW-DF2 in the lowest pose found with no bond past the usual limit.", "It has a ring that lies on the slab, and holds its Sc by only one carbon, so it's well on the way to splitting."]}, "run_times": ["a search for a fragment's poses with the learned potential PET-MAD (151 atoms): 2,658 s on 16 vCPUs (AMD EPYC).", "relaxations with a learned potential, and not DFT (151 atoms): 61 s on one shared H100.", "rev-vdW-DF2 relaxation of a slab, 6 runs (112 to 151 atoms): 53 to 863 s each on 16 vCPUs (AMD EPYC, Intel Xeon).", "rev-vdW-DF2 single point on a slab, with a search for lower electronic states, 3 runs (112 to 151 atoms): 47 to 405 s each on 16 vCPUs (AMD EPYC).", "r²SCAN+rVV10 single point on a slab, with a search for lower electronic states, 2 runs (112 to 151 atoms): 153 to 221 s each on 16 vCPUs (AMD EPYC).", "optB88-vdW single point on a slab, with a search for lower electronic states, 2 runs (112 to 151 atoms): 37 to 56 s each on 16 vCPUs (AMD EPYC).", "RPBE single point on a slab, with a search for lower electronic states, 2 runs (112 to 151 atoms): 37 to 94 s each on 16 vCPUs (AMD EPYC, Intel Xeon).", "rev-vdW-DF2 force constants of an adsorbate by finite differences in the DFT code, 7 runs (151 atoms): 1,068 to 2,955 s each on 16 vCPUs (AMD EPYC, Intel Xeon)."]}